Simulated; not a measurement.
{"formula": "BaPd2S4", "space_group": "P2_1/m", "property": "surface energy and band edges", "of": {"face": "(2 0 1)", "termination": "S (out of 3 S), with S at 1.89 Å, 2 S (out of 3 S) at 1.99 Å and BaPd at 2.16 Å beneath it as cut"}, "method": {"name": "r²SCAN on a slab, with HSE06 for the band edges that are marked so", "program": "dft", "known_error": "In our tests on ten faces, ionisation energies were on average 0.4 eV off in HSE06 and 0.8 in r²SCAN, and up to 1.1 and 1.7 too low (MgO), and seven faces' affinities 0.3 and 0.4 eV off on average, and up to 0.9 and 1.2; the surface energy is untested."}, "notes": ["The band edges are the crystal's own, and leave out the face's states in the gap.", "The cut isn't flat, but goes round some atoms.", "The cut breaks 9.8 Ba–S (3.34 to 3.45 Å) and 3.3 Pd–S (2.34 Å) bonds per nm², besides 1.6 Pd–S (3.15 Å) contacts, for the two new faces together.", "The slab is bare and stoichiometric. A learned potential (PET-OMat) chose its cut and starting positions, from which r²SCAN relaxed it, with its middle held. A reconstruction may have been missed."], "caution": "Some of these results are doubtful; see the notes after them.", "structure": {"cell": {"a": 6.753, "b": 6.82, "c": 7.269, "beta": 110.05}, "sites": [["Ba", "2e", 0.285, 0.25, 0.4945], ["Pd", "2a", 0, 0, 0], ["Pd", "2e", 0.517, 0.25, 0.0109], ["S", "2e", 0.0263, 0.25, 0.7876], ["S", "2e", 0.7964, 0.25, 0.5094], ["S", "4f", 0.3675, 0.0046, 0.1443]], "relaxed_in": "r²SCAN", "starting_structure": "a calculated one from the Materials Project", "slab": {"atoms": 98, "thickness_A": 17.9, "surface_cell": {"a": 6.82, "b": 18.01, "gamma": 90.0}}}, "values": {"surface_energy_J_per_m2": 0.54, "ionisation_energy_eV": 5.17, "electron_affinity_eV": 4.1, "ionisation_energy_hse06_eV": 5.64, "electron_affinity_hse06_eV": 3.86, "gap_at_face_eV": 0.57, "filled_surface_states_above_valence_top_eV": 0.5, "tensile_surface_stress_averaged_over_directions_N_per_m": 0.2, "outer_atoms_move_out_from_slab_middle_A": {"S": -0.43}}, "ground_state": {"method": "r²SCAN", "program": "dft", "energy_above_hull_meV_per_atom": 0, "magnetic_order": "none"}, "notes_on_the_results": {"notes": ["Relaxing moves S atoms by up to 2.9 Å, so the values are of a face that has rearranged, and may no longer end as it was cut.", "The remaining notes are on the crystal's structure and ground state.", "At its size, the gap in r²SCAN is typically 20 to 40% too narrow, by our tests, and can be under half the real one."]}, "run_times": {"this_property": ["The learned potential PET-OMat, first guess at the structure, which DFT may not use (14 atoms): 9 s on 4 vCPUs (AMD EPYC).", "The learned potential PET-OMat, screening and relaxations of candidate slabs, 3 runs (at most 128 atoms): from 60 s (1 face) to 5.5 min (15 faces) on 16 vCPUs (Intel Xeon), summing to 7.7 min.", "r²SCAN relaxation in a fixed cell, 9 runs (cell with vacuum): from 14 s (42 atoms, 9 k-points, 3 steps) to 3.4 min (84 atoms, 18 k-points, 7 steps) on 16 vCPUs (AMD EPYC), summing to 12 min.", "r²SCAN single point, 13 runs: from 16 s (14 atoms, 140 k-points) to 2.6 min (84 atoms, 32 k-points, cell with vacuum) on 16 vCPUs (AMD EPYC), summing to 13 min.", "r²SCAN single point, 6 runs: from 14 s (14 atoms, 36 k-points) to 30 s (28 atoms, 9 k-points, cell with vacuum) on 4 vCPUs (AMD EPYC), summing to 2.3 min.", "r²SCAN single point with band energies, 4 runs (cell with vacuum): from 34 s (42 atoms, 9 k-points, bands at 16 k-points) to 4.7 min (98 atoms, 10 k-points, bands at 10 k-points) on 16 vCPUs (AMD EPYC), summing to 10 min.", "r²SCAN single point with band energies, 2 runs (14 atoms, bands at 1 k-point): 9 s (3×3×3 k-mesh) and 13 s (48 k-points) on 4 vCPUs (AMD EPYC).", "HSE06 single point with band energies (14 atoms, 48 k-points, bands at 3 k-points): 29 s on 16 vCPUs (AMD EPYC).", "HSE06 single point (70 atoms, 3 k-points, cell with vacuum): 74 min on 32 vCPUs (AMD EPYC).", "HSE06 single point, 3 runs (cell with vacuum): from 8.6 min (28 atoms, 4 k-points) to 94 min (56 atoms, 6 k-points) on 16 vCPUs (AMD EPYC), summing to 1.9 h.", "Together these used 82 vCPU-hours.", "These runs were for 5 cuts of its faces together."]}}